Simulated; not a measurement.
{"formula": "Sr2F5", "space_group": "Ibam", "property": "phonon spectrum", "method": {"name": "harmonic phonons by finite displacements in r²SCAN", "program": "Our DFT code for the forces and phonopy 4.13 for the interpolation, with our own scripts for the force constants and sums", "known_error": "In our tests of r²SCAN, 11 of 136 crystals with a measured structure had an imaginary mode, and in 7 crystals whose lowest mode was at 20i to 73i cm⁻¹, VASP's lay within 9 cm⁻¹ of it."}, "notes": ["The force constants are from frozen waves at 5 distinct wavevectors, on a superlattice that is at least 9 Å across. The softest waves were calculated again with more k-points.", "The electrons are smeared by 0.15 eV, which weakens any anomaly that comes from the Fermi surface.", "The zone's boundary is listed only where a wave doubles the cell.", "The k-points can move a metal's low modes far: in our tests a denser mesh raised one by half in one metal, and made a large imaginary one real in another.", "The spectrum is that of this magnetic state, and weak moments that the real metal lacks could hide an instability.", "A negative frequency is an imaginary one.", "Wavevectors q are in the reciprocal axes of the conventional cell. After ≡ comes the shortest equivalent one.", "The remaining notes are on the crystal's structure and ground state.", "r²SCAN can give a metal moments that are too large, or that the real one lacks, and can choose the wrong order."], "caution": "Some of these results are doubtful; see the notes after them.", "structure": {"cell": {"a": 6.52, "b": 12.836, "c": 4.68}, "sites": [["Sr", "8j", 0.2294, 0.3831, 0], ["F", "4a", 0, 0, 0.25], ["F", "8g", 0, 0.2337, 0.25], ["F", "8j", 0.1442, 0.5771, 0]], "relaxed_in": "r²SCAN", "starting_structure": "a calculated one from the Alexandria database"}, "values": {"has_imaginary_modes": true, "most_imaginary_frequency_cm-1": -24, "most_imaginary_at": "q = (1/2, 0, 1/2)", "highest_frequency_cm-1": 352, "optical_frequencies_at_gamma_cm-1": [103, 111, 113, 115, 116, 120, 124, 143, 145, 147, 158, 171, 176, 180, 184, 193, 194, 194, 196, 198, 212, 215, 218, 226, 246, 249, 263, 263, 276, 276, 285, 292, 295, 297, 298, 301, 304, 327, 328], "frequencies_at_zone_boundary_cm-1": {"q = (1/2, 0, 1/2)": [-24, -24, 50, 50, 92, 92, 108, 108, 129, 129, 140, 140, 157, 157, 176, 176, 178, 178, 184, 184, 192, 192, 209, 209, 212, 212, 221, 221, 223, 223, 240, 240, 259, 259, 262, 262, 299, 299, 334, 334, 349, 349], "q = (0, 1/2, 1/2)": [32, 32, 54, 54, 88, 88, 106, 106, 127, 127, 138, 138, 165, 165, 174, 174, 177, 177, 180, 180, 190, 190, 204, 204, 215, 215, 220, 220, 230, 230, 244, 244, 261, 261, 268, 268, 271, 271, 342, 342, 349, 349], "q = (0, 0, 1) ≡ (0, 1, 0)": [57, 61, 80, 80, 91, 98, 113, 114, 124, 127, 140, 149, 150, 159, 159, 159, 172, 180, 199, 202, 207, 213, 213, 218, 226, 227, 234, 236, 242, 248, 257, 277, 282, 287, 291, 292, 292, 294, 300, 303, 327, 327], "q = (1/2, 1/2, 0)": [70, 72, 74, 86, 99, 110, 112, 113, 124, 126, 127, 136, 143, 150, 161, 175, 176, 183, 197, 198, 209, 209, 210, 211, 222, 225, 233, 238, 248, 252, 258, 275, 278, 278, 289, 297, 298, 298, 299, 315, 316, 333]}, "dispersion_cm-1": {"(ζ, 0, 0)": {"ζ = 0": [0, 0, 0, 103, 111, 113, 115, 116, 120, 124, 143, 145, 147, 158, 171, 176, 180, 184, 193, 194, 194, 196, 198, 212, 215, 218, 226, 246, 249, 263, 263, 276, 276, 285, 291, 295, 297, 298, 301, 304, 327, 328], "ζ = 1/2*": [63, 70, 81, 95, 97, 99, 118, 119, 120, 124, 128, 135, 143, 149, 161, 173, 180, 184, 195, 197, 209, 209, 210, 211, 220, 224, 234, 239, 250, 253, 257, 271, 278, 285, 289, 290, 298, 299, 303, 314, 316, 333], "ζ = 1": [57, 61, 80, 80, 91, 98, 113, 114, 124, 127, 140, 149, 150, 159, 159, 159, 172, 180, 199, 202, 207, 213, 213, 218, 226, 227, 234, 236, 242, 248, 257, 277, 282, 287, 291, 292, 292, 294, 300, 303, 327, 327]}, "(0, ζ, 0)": {"ζ = 0": [0, 0, 0, 103, 111, 113, 115, 116, 120, 124, 143, 145, 147, 158, 171, 176, 180, 184, 193, 194, 194, 196, 198, 212, 215, 218, 226, 246, 249, 263, 263, 276, 276, 285, 291, 295, 297, 298, 301, 304, 327, 328], "ζ = 1/2*": [34, 36, 59, 96, 98, 102, 113, 117, 122, 135, 138, 148, 148, 159, 166, 167, 171, 183, 198, 199, 202, 205, 211, 214, 216, 218, 225, 242, 248, 255, 261, 277, 281, 289, 291, 292, 295, 297, 299, 303, 327, 328], "ζ = 1": [57, 61, 80, 80, 91, 98, 113, 114, 124, 127, 140, 149, 150, 159, 159, 159, 172, 180, 199, 202, 207, 213, 213, 218, 226, 227, 234, 236, 242, 248, 257, 277, 282, 287, 291, 292, 292, 294, 300, 303, 327, 327]}, "(0, 0, ζ)": {"ζ = 0": [0, 0, 0, 103, 111, 113, 115, 116, 120, 124, 143, 145, 147, 158, 171, 176, 180, 184, 193, 194, 194, 196, 198, 212, 215, 218, 226, 246, 249, 263, 263, 276, 276, 285, 291, 295, 297, 298, 301, 304, 327, 328], "ζ = 1/2*": [31, 42, 47, 48, 93, 97, 99, 102, 123, 136, 138, 138, 164, 165, 170, 173, 180, 180, 183, 187, 188, 190, 199, 205, 208, 215, 216, 224, 229, 239, 240, 249, 255, 264, 269, 269, 270, 270, 340, 345, 346, 351], "ζ = 2/3*": [-53, -15, 74, 74, 82, 101, 114, 119, 127, 129, 146, 156, 157, 163, 165, 166, 179, 180, 186, 190, 194, 198, 201, 212, 219, 223, 223, 229, 230, 236, 245, 249, 254, 268, 271, 273, 273, 280, 331, 337, 340, 347], "ζ = 1": [57, 61, 80, 80, 91, 98, 113, 114, 124, 127, 140, 149, 150, 159, 159, 159, 172, 180, 199, 202, 207, 213, 213, 218, 226, 227, 234, 236, 242, 248, 257, 277, 282, 287, 291, 292, 292, 294, 300, 303, 327, 327]}}, "density_of_states": {"bin_width_cm-1": 20, "percent_of_modes": [0, 1, 2, 3, 5, 6, 6, 6, 10, 9, 11, 8, 6, 8, 6, 3, 5, 2], "percent_imaginary": 2.0}, "mean_frequency_cm-1": null, "zero_point_energy_meV_per_atom": null, "vibrational_entropy_J_per_K_mol_atoms": null, "isochoric_heat_capacity_J_per_K_mol_atoms": null}, "ground_state": {"method": "r²SCAN", "program": "our DFT code", "energy_above_hull_meV_per_atom": 32, "magnetic_order": "ferromagnetic", "kind_of_order_is_decided_in_this_method": false}, "notes_on_the_results": {"notes": ["There are imaginary modes at 1 of the 5 wavevectors that were calculated. The lowest calculated mode is 24i cm⁻¹ at q = (1/2, 0, 1/2). It has 57% of its kinetic energy on Sr and 43% on F. F moves furthest. So in r²SCAN the crystal would distort at 0 K, but that functional can invent such a mode in a magnetic metal. In our test it gave a stable ferromagnet (hcp Co) a mode of about 250i cm⁻¹ in two codes, where PBEsol has a real one at 266 cm⁻¹. The interpolation between the waves goes down to 53i cm⁻¹, which may be its own error.", "The sums over the modes don't count as values, since they need every mode to be real. With every imaginary mode, which is 2.0% of all, taken as a real one of the same size, the sums over the zone give a mean frequency of 196 cm⁻¹, a zero-point energy of 36.5 meV per atom, and at 298 K an entropy of 30.3 and a heat capacity of 22.9 J/(K·mol of atoms).", "It's calculated as a metal, without LO–TO splitting, so if the real crystal has a gap, the top of each band of modes may be too low.", "The forces are those of its calculated ferromagnetic order at 0 K.", "The dispersion's lines are in the reciprocal axes of the conventional cell, and run from Γ up to the wave that doubles the primitive cell. A point with * is interpolated, which is least sure for the lowest branches, and can make a real mode imaginary. On a superlattice under 10 Å across, a low mode with * can be off by half or more, as one was in our test of HfVGe. A mode with * that lies below the lowest calculated one may be the interpolation's own error. Here the interpolation may well make the lowest modes too soft.", "The remaining notes are on the crystal's structure and ground state.", "The magnetic order is undecided, since the lowest states are too close to rank with confidence.", "The crystal's carriers and moments are those of holes in its anions' p bands. A functional without exact exchange spreads such holes too far, and so can a hybrid on the same symmetric structure. A real crystal would probably trap them, on single anions or in bonds between two, and not be a magnetic metal."]}, "run_times": {"this_property": ["Our DFT code, r²SCAN single point, 81 runs (spin-polarised): from 12 s (14 atoms, 192 k-points) to 1.8 min (28 atoms, 256 k-points) on 16 vCPUs (AMD EPYC), summing to 67 min.", "phonopy, phonon spectrum and thermal properties from given force constants (14 atoms): 3 s on 4 vCPUs (Intel Xeon).", "phonopy, phonon density of states from given force constants (14 atoms): 2 s on 4 vCPUs (Intel Xeon).", "phonopy, phonon dispersion from given force constants (14 atoms): 1 s on 4 vCPUs (Intel Xeon).", "Together these used 18 vCPU-hours."]}}